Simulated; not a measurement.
{"formula": "Hf2ON2", "space_group": "P1", "property": "point defect", "of": {"defect": "Hf vacancy", "site": ["Hf", "1a", 0.3003, 0.0375, 0.7523]}, "method": {"name": "HSE06 supercell at one k-point, with the atoms held where r²SCAN left them after a search in PBEsol, and corrected for its size", "program": "VASP 6.6.1, with our DFT code for the band gap and the permittivities, and pydefect 0.10.1 for the correction"}, "notes": ["Charges from +2 to −4 were calculated, in a supercell of 80 atoms whose images lie 10.0 Å apart. There, at one mean-value k-point, away from Γ, VASP relaxed 57 defect structures with PBEsol, and then, with r²SCAN, the best at each charge that the defect held. A relaxation stops, often at its first step in the second functional, once it is predicted to gain under 4 meV more in the first or 8 meV in the second, and that gain is counted. One that runs out of steps may have up to 50 meV left. The size correction (after Kumagai and Oba) uses a static permittivity of 24 to 26 by axis. Of three sites it is on the one that is lowest at a charge of −4, by 0.56 and 1.35 eV in PBEsol. Its other charges were started only there, and on another site its levels may differ. Of the 16 sites that Hf has, only three were calculated.", "VASP then ran HSE06 on six of the defect's structures and on the perfect cell, with the atoms held. Those are the states that were stable in r²SCAN or might become so, and the hybrid hasn't tested any other charge. The valence-band top is the perfect cell's highest level, moved by r²SCAN's step from its k-point to the true top, and the gap of 3.2 eV is HSE06's by our DFT code. These values leave out spin–orbit coupling, which hardly changes the ground state's gap.", "At a charge of −2 or above, the vacancy's holes can bond the anions around it in many ways. So further starting structures brought those anions together, or moved one towards the empty site. The most promising new structures, if any, were also relaxed in r²SCAN, and count where it finds them clearly lower. A still lower one isn't ruled out.", "Only the nearest neighbours are listed, so longer bonds may be left out.", "The remaining notes are on the crystal's structure and ground state.", "The gap in r²SCAN is typically 20 to 30% too narrow, by our tests."], "caution": "Some of these results are doubtful; see the notes after them.", "structure": {"cell": {"a": 8.684, "b": 8.703, "c": 8.708, "alpha": 109.33, "beta": 109.51, "gamma": 109.39}, "sites": [["Hf", "1a", 0, 0, 0], ["Hf", "1a", 0.0101, 0.5, 0.5016], ["Hf", "1a", 0.036, 0.2511, 0.7815], ["Hf", "1a", 0.2265, 0.4716, 0.2614], ["Hf", "1a", 0.2621, 0.2144, 0.4668], ["Hf", "1a", 0.2725, 0.7152, 0.9689], ["Hf", "1a", 0.3003, 0.0375, 0.7523], ["Hf", "1a", 0.4831, 0.7432, 0.7117], ["Hf", "1a", 0.5101, 0.001, 0.4894], ["Hf", "1a", 0.5303, 0.5073, 0.0077], ["Hf", "1a", 0.5488, 0.2533, 0.2856], ["Hf", "1a", 0.7275, 0.9585, 0.2493], ["Hf", "1a", 0.7551, 0.7825, 0.5299], ["Hf", "1a", 0.7696, 0.2968, 0.0369], ["Hf", "1a", 0.7929, 0.5306, 0.7409], ["Hf", "1a", 0.9803, 0.7546, 0.2206], ["O", "1a", 0.0552, 0.9895, 0.766], ["O", "1a", 0.0639, 0.7807, 0.0134], ["O", "1a", 0.2375, 0.7772, 0.7392], ["O", "1a", 0.2675, 0.2704, 0.7287], ["O", "1a", 0.2849, 0.238, 0.2262], ["O", "1a", 0.2885, 0.5127, 0.0482], ["O", "1a", 0.5558, 0.0291, 0.7769], ["O", "1a", 0.7884, 0.2304, 0.2672], ["N", "1a", 0.0089, 0.4627, 0.7349], ["N", "1a", 0.024, 0.5448, 0.2754], ["N", "1a", 0.2409, 0.9575, 0.475], ["N", "1a", 0.2532, 0.4657, 0.5156], ["N", "1a", 0.4645, 0.9669, 0.2257], ["N", "1a", 0.4765, 0.727, 0.45], ["N", "1a", 0.5003, 0.2602, 0.0321], ["N", "1a", 0.5177, 0.7343, 0.9622], ["N", "1a", 0.5436, 0.2743, 0.5446], ["N", "1a", 0.7433, 0.4907, 0.9544], ["N", "1a", 0.7447, 0.7663, 0.7746], ["N", "1a", 0.7518, 0.7271, 0.2706], ["N", "1a", 0.7752, 0.5336, 0.4843], ["N", "1a", 0.7886, 0.047, 0.5361], ["N", "1a", 0.9653, 0.2254, 0.984], ["N", "1a", 0.9786, 0.0157, 0.2351]], "relaxed_in": "r²SCAN", "starting_structure": "a calculated one from the Materials Project"}, "values": {"host_band_gap_eV": 3.16, "stable_charges": null, "transition_levels": [{"charges": "+2/-4", "above_valence_band_eV": null, "below_conduction_band_eV": null}]}, "ground_state": {"method": "r²SCAN", "program": "our DFT code", "energy_above_hull_meV_per_atom": 6, "magnetic_order": "none"}, "notes_on_the_results": {"notes": ["As the Fermi level rises through the gap, the defect's charge seems to go from +2 to −4. (+2/−4) isn't settled: at a charge of −1, its hole might trap itself in so polar a crystal, and no distortion that would trap it was calculated. The charge of +2 may not be stable at all, since the state at a charge of −1 may lie lower.", "Counting from the valence-band top, the study from r²SCAN's energies, in the same gap, has (+2/−4) unsettled at 1.32 eV.", "At a charge of −4, its 4 nearest O (at first 2.08 to 2.20 Å away) move about 0.2 Å outwards, and its 2 nearest N (at first 2.10 to 2.13 Å away) move about 0.25 Å outwards. At a charge of +2, one N atom nearby moves 3.7 Å, into the empty site, and then has 1 N at 1.13 Å.", "At a charge of +2, HSE06 leaves a force of 2.4 eV/Å, net of any in the perfect cell, on an atom, so that state might gain up to some tenths of an eV by relaxing.", "These further numbers aren't settled. By HSE06's own states, at +2, +1, 0, −2, −3 and −4, (+2/−4) lies 1.41 eV above the valence-band top.", "HSE06 often makes so wide a gap too narrow, by a few tenths of an eV or, in the widest, by over 2 eV, so levels may lie further from one edge or both than is given, and one just inside the true gap may be missed.", "The remaining notes are on the crystal's structure and ground state.", "The crystal lies 6 meV per atom above another structure of this formula, one from the Materials Project in space group P1 too but with its atoms arranged differently."], "on_the_method": {"known_error": "This sort of defect wasn't checked systematically, but donors' levels deeper than 0.1 eV were 0.3 eV from measured ones on average, and anion vacancies' 0.5 eV."}}, "run_times": {"this_property": ["Our DFT code, r²SCAN single point (40 atoms, 3×3×3 k-mesh): 17 s on 16 vCPUs (AMD EPYC).", "Our DFT code, HSE06 single point with band energies (40 atoms, 3×3×3 k-mesh, bands at 3 k-points): 11 min on 32 vCPUs (Intel Xeon).", "Our DFT code, r²SCAN single point with band energies (40 atoms, 48 k-points, bands at 4 k-points): 1.7 min on 16 vCPUs (Intel Xeon).", "Our DFT code, r²SCAN DFPT Γ-point phonons, permittivity and Born charges with their ground state (40 atoms, 3×3×3 k-mesh, further k-points of its own for the field's response): 9.5 min on 16 vCPUs (AMD EPYC).", "pydefect, finite-size charge corrections, 63 runs: 2 to 5 s each on 4 vCPUs, summing to 2.7 min.", "Its runs, timed or not, include those on the perfect crystal, and the semilocal search for the defect's structures."]}}